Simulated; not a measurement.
{"formula": "NbPd3Al2", "space_group": "P4/mmm", "property": "orbital make-up of the electronic states", "method": {"name": "r²SCAN, with Löwdin's projections of the states", "program": "our DFT code", "known_error": "In our tests on 61 crystals, our DFT code and VASP agreed within 0.05 eV on a centre and 1 point on a share nine times in ten, but another choice of orbitals often changes a share by 10 to 60% of itself, and typically moves a centre by 0.1 eV, or by 0.3 for an early metal's d and 0.7 for a metal's p."}, "notes": ["Our DFT code projects the states on free atoms' orbitals, made orthogonal by Löwdin's method, and our own script averages over energy, so counts and shares are approximate.", "A shell's centre is the mean energy of the middle 80% of its filled states, over all its element's atoms, and its marks are the means around their 10% and 90% points. Its count includes its share of the bonds, so a formally empty shell has one too.", "Energies are from the Fermi level, and states are counted down to −12 eV, or −17 for Nb 4d and Al 3p. A shell may have gaps between its marks, so its centre is a mean and needn't be a level. Weight in a distant band can pull a mark far out, and the centre too.", "Densities of states are of both spins, and are converged to about 5%, except beside narrow peaks and in dips. Those at the Fermi level are averaged over about 0.1 eV, so beside a steep edge they take in its tail.", "The rest of the states lies in shells that aren't named, such as most elements' outer s, or in no orbital, as between the atoms. Most metals' empty p shells aren't projected on, so their neighbours' counts and shares take in part of that weight."], "structure": {"cell": {"a": 2.931, "c": 10.347}, "sites": [["Nb", "1a", 0, 0, 0], ["Pd", "1d", 0.5, 0.5, 0.5], ["Pd", "2h", 0.5, 0.5, 0.1941], ["Al", "2g", 0, 0, 0.3429]], "relaxed_in": "r²SCAN", "starting_structure": "a calculated one from the Alexandria database"}, "values": {"filled_shells": {"Nb 4d": {"electrons_per_atom": 4.2, "centre_eV": -2.1, "lower_mark_eV": -4.9, "upper_mark_eV": -0.3}, "Pd 4d": {"electrons_per_atom": 9.3, "centre_eV": -4.11, "lower_mark_eV": -5.8, "upper_mark_eV": -2.3}, "Al 3p": {"electrons_per_atom": 2.2, "centre_eV": -4.39, "lower_mark_eV": -8.0, "upper_mark_eV": -0.8}}, "states_at_the_fermi_level_per_eV_per_atom": 0.6, "mean_states_per_eV_per_atom_in_ranges_from_the_fermi_level": {"−1.5 to 0 eV": 0.49, "−0.3 to 0 eV": 0.57, "0 to 0.3 eV": 0.55, "0 to 1.5 eV": 0.45}, "shares_at_the_fermi_level_percent": {"Nb 4d": 42, "Pd 4d": 26, "Al 3p": 20, "the rest": 12}, "states_at_the_fermi_level_per_eV_per_atom_of_its_element": {"Nb 4d": 1.5, "Pd 4d": 0.32, "Al 3p": 0.35}}, "ground_state": {"method": "r²SCAN", "program": "our DFT code", "energy_above_hull_meV_per_atom": 35, "magnetic_order": "none"}, "notes_on_the_results": {"notes": ["Within 1.5 eV of the Fermi level the density of states, per eV and atom and averaged over about 0.1 eV, is highest (0.61) at +0.75 eV. Within 1.5 eV of the Fermi level it is lowest (0.22) at the upper end of that range."]}, "run_times": {"this_property": ["Our DFT code, r²SCAN single point with density of states (6 atoms, 576 k-points, 3,388-point k-mesh for the density of states): 28 s on 4 vCPUs (AMD EPYC)."]}}